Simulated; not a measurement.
{"formula": "LuSBr", "space_group": "Pmmn", "property": "Seebeck coefficient against doping and temperature", "of": {"carriers": "holes"}, "method": {"name": "Boltzmann equation at a constant relaxation time, on HSE06's bands with spin–orbit coupling, as our own script fitted them to its levels and r²SCAN's", "program": "The DFT code and BoltzTraP2 26.3.1", "known_error": "In our only tests with gaps over 1 eV in r²SCAN, on three oxides and TiCoSb, whose gaps reach 2.2 eV, it fell short of all 14 measured coefficients, typically by a third."}, "notes": ["BoltzTraP2 interpolated the bands from 259 k-points that symmetry leaves distinct, and misses further points near the edges by about 2 meV.", "Each mass is that of one parabolic band with as many holes and the same conductivity or Seebeck coefficient.", "The values without an axis are for grains of all orientations side by side.", "While one sign of carrier conducts, the coefficient depends on how the relaxation time changes with energy, and not on its length. The second set of values has scattering in proportion to the density of states, which in doped crystals missed measurements by more, nearly always falling short, and sometimes had the wrong sign.", "Doping only moves the Fermi level in the static crystal's bands, which is crude at 10²¹ per cm³. Phonon drag and polarons are left out, and whether the crystal can be so doped or so heated isn't calculated.", "The remaining notes are on the crystal's structure and ground state.", "The gap in r²SCAN+rVV10 is typically 20 to 30% too narrow, by our tests."], "caution": "Some of these results are doubtful; see the notes after them.", "structure": {"origin_choice": 2, "cell": {"a": 3.928, "b": 5.26, "c": 7.991}, "sites": [["Lu", "2a", 0.25, 0.25, 0.1355], ["S", "2b", 0.25, 0.75, 0.0922], ["Br", "2b", 0.25, 0.75, 0.6246]], "relaxed_in": "r²SCAN+rVV10", "starting_structure": "a calculated one from the Materials Project"}, "values": {"net_doping_per_cm3": [1e+18, 1e+19, 1e+20, 1e+21], "seebeck_coefficient_microvolt_per_K": {"300 K": [462, 270, 118, 47], "600 K": [586, 390, 210, 90], "900 K": [667, 470, 280, 132]}, "seebeck_coefficient_with_scattering_by_density_of_states_microvolt_per_K": {"300 K": [386, 195, 49, -14], "600 K": [493, 297, 118, 4], "900 K": [564, 367, 178, 33]}, "seebeck_coefficient_by_axis_microvolt_per_K": {"a": {"300 K": [465, 273, 122, 50], "600 K": [591, 395, 216, 99], "900 K": [676, 478, 289, 142]}, "b": {"300 K": [460, 268, 116, 42], "600 K": [581, 384, 204, 79], "900 K": [657, 460, 270, 119]}, "c": {"300 K": [456, 264, 117, 66], "600 K": [598, 402, 228, 118], "900 K": [693, 496, 308, 158]}}, "conductivity_over_relaxation_time_1e18_per_ohm_m_s": {"300 K": [0.044, 0.43, 3.5, 21], "600 K": [0.032, 0.32, 2.9, 19], "900 K": [0.024, 0.24, 2.3, 17]}, "conductivity_over_relaxation_time_by_axis_1e18_per_ohm_m_s": {"a": {"300 K": [0.049, 0.47, 4.0, 25], "600 K": [0.037, 0.37, 3.4, 23], "900 K": [0.029, 0.29, 2.7, 21]}, "b": {"300 K": [0.075, 0.73, 5.9, 34], "600 K": [0.054, 0.53, 4.8, 29], "900 K": [0.039, 0.39, 3.7, 25]}, "c": {"300 K": [0.0077, 0.074, 0.58, 4.4], "600 K": [0.0057, 0.056, 0.51, 4.2], "900 K": [0.0047, 0.047, 0.45, 3.9]}}, "fermi_level_below_the_valence_band_top_eV": {"300 K": [-0.07, -0.01, 0.08, 0.26], "600 K": [-0.22, -0.1, 0.04, 0.23], "900 K": [-0.4, -0.22, -0.03, 0.2]}, "conductivity_mass_in_electron_masses": {"300 K": [0.64, 0.66, 0.8, 1.3], "600 K": [0.87, 0.88, 0.98, 1.5], "900 K": [1.2, 1.2, 1.2, 1.7]}, "seebeck_mass_in_electron_masses": {"300 K": [0.78, 0.8, 0.95, 1.6], "600 K": [1.0, 1.0, 1.1, 1.6], "900 K": [1.3, 1.3, 1.3, 1.7]}, "highest_power_factor_over_relaxation_time_1e10_W_per_m_K2_s": {"300 K": 4.9, "600 K": 16, "900 K": 29}, "doping_at_that_power_factor_per_cm3": {"300 K": 2e+20, "600 K": 5e+20, "900 K": 1e+21}, "seebeck_coefficient_at_that_power_factor_microvolt_per_K": {"300 K": 96, "600 K": 116, "900 K": 132}, "with_a_coefficient_of_at_least_100_microvolt_per_K": {"highest_power_factor_over_relaxation_time_1e10_W_per_m_K2_s": {"300 K": 4.9}, "doping_at_that_power_factor_per_cm3": {"300 K": 1e+20}, "seebeck_coefficient_at_that_power_factor_microvolt_per_K": {"300 K": 103}}, "gap_of_these_bands_eV": 3.7}, "ground_state": {"method": "r²SCAN+rVV10", "program": "dft", "energy_above_hull_meV_per_atom": 0, "magnetic_order": "none"}, "notes_on_the_results": {"notes": ["The bands are r²SCAN's, corrected by a fit to HSE06's own levels at 55 k-points. Near the edges the fit misses a point that is left out of it by about 2 meV, on average.", "The bands have a gap of 3.70 eV, against a gap of 3.07 eV in r²SCAN with spin–orbit coupling.", "Within 0.3 eV of their top, the valence bands have maxima at Γ (one valley), at Γ (one valley, 0.12 eV lower) and at a point near k = (0, 0.35, 0.5) (2 valleys, 0.27 eV lower). Here k is in the reciprocal axes of the conventional cell. Valleys with a barrier of under 15 meV between them count as one.", "The highest power factor is sought among the dopings of 10¹⁷ to 10²¹ per cm³ that give the coefficient the carriers' own sign, and leave the Fermi level within 0.5 eV of the gap. At 900 K it is still rising at one of those limits. At 300 K its coefficient is under 100 μV/K in size, so the carriers' own conduction of heat would leave a poor thermoelectric.", "The remaining notes are on the crystal's structure and ground state.", "Learned potentials relaxed some other structures of this formula and put them higher, and DFT didn't calculate them, so one may still be lower."]}, "run_times": {"this_property": ["r²SCAN single point, 2 runs (6 atoms): 5 s (48 k-points) and 9 s (240 k-points) on 4 vCPUs (AMD EPYC).", "r²SCAN single point with band energies, 2 runs (6 atoms, 48 k-points): 5 s (bands at 19 k-points) and 10 s (bands at 87 k-points) on 4 vCPUs (AMD EPYC).", "r²SCAN+SOC single point with band energies, 3 runs (6 atoms, 48 k-points): from 13 s (bands at 72 k-points) to 22 s (bands at 157 k-points) on 16 vCPUs (AMD EPYC), summing to 49 s.", "r²SCAN+SOC single point with band energies, 3 runs (6 atoms, 48 k-points): from 9 s (bands at 4 k-points) to 16 s (bands at 14 k-points) on 4 vCPUs (AMD EPYC), summing to 37 s.", "Gaussian-process model of a hybrid's correction to the bands, 3 runs: 1 s each on 4 vCPUs (Intel Xeon), summing to 3 s.", "HSE06+SOC single point with band energies, 2 runs (6 atoms, 32 k-points, light settings): 68 s (bands at 18 k-points) and 69 s (bands at 23 k-points) on 16 vCPUs (AMD EPYC).", "BoltzTraP2, band interpolation and Boltzmann transport (6 atoms, 7 bands, 259 irreducible k-points): 5 s on 4 vCPUs (Intel Xeon).", "BoltzTraP2, band interpolation and search for valleys (6 atoms, 7 bands, 259 irreducible k-points): 3 s on 4 vCPUs (Intel Xeon).", "Together these used 55 vCPU-minutes."]}}